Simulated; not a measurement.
{"formula": "BaCaCu2Si2", "space_group": "P-3m1", "property": "optical response and colour of a metal", "method": {"name": "r²SCAN", "program": "dft", "known_error": "In our tests on 21 metals, its reflectance near 633 nm missed the measured one by 4 percentage points in the median, but by 19 to 28 in copper, TiN and AuAl₂, and in an earlier test by 38 in VN."}, "notes": ["The spectrum is that of independent particles, without local fields or spin–orbit coupling. The free electrons' damping isn't calculated, but taken as 0.1 eV. The transitions between bands are smeared by 0.1 eV, and their lifetimes, which would smooth peaks and dips, are left out.", "A reflectance is a flat surface's at normal incidence, and the colour is that of its mirror reflection in daylight. They and ε are means over polarisations. The film is free-standing and has that mean ε, and the sunlight is AM1.5G. The sphere is far smaller than the wavelength, and a value for a range is a mean over photon energy. The dip is the lowest clear local minimum from 390 to 750 nm, and its place is only rough.", "r²SCAN puts the filled d bands of Cu too high, so any transitions from them begin too low, in a true metal by some tenths of an eV.", "The lowest plasmon is taken as the first energy at which ε₁ rises through zero with an ε₂ under 2, or under 5 if that zero is sharp. The strongest peak of energy loss can lie far higher."], "values": {"unscreened_plasma_energy_of_free_electrons_eV": 4.77, "least_unscreened_plasma_energy_over_polarisations_eV": 2.33, "polarisation_of_plasmon_and_onset": "across c", "lowest_plasmon_eV": 3.0, "interband_onset_eV": null, "width_of_clear_window_above_plasmon_eV": 0.0, "reflectance_percent": {"450 nm": 51, "550 nm": 55, "633 nm": 61, "650 nm": 62}, "permittivity_at_633_nm": {"ε1": -5.8, "ε2": 10}, "dip_in_reflectance": {"wavelength_nm": 400, "reflectance_percent": 20}, "interband_ε2": {"0.5 eV": 14, "0.75 eV": 17, "1 eV": 24, "1.25 eV": 21, "1.5 eV": 16, "2 eV": 9.4, "3 eV": 3.6, "5 eV": 6.1}, "plasmonic_quality_−ε1/ε2_at_633_nm": 0.57, "colour_CIELAB": {"L*": 80, "a*": -2, "b*": 8, "C*": 8}, "sunlight_absorbed_by_an_opaque_piece_percent": 42, "daylight_through_a_10_nm_film_percent": 45, "width_of_hyperbolic_range_eV": 0.06, "absorption_of_a_small_sphere_in_water_um2_per_um3": {"400 to 700 nm": 36, "700 to 1350 nm": 4.8}, "mean_interband_ε2_from_800_to_2500_nm": 19}, "structure": {"cell": {"a": 4.1, "c": 9.254}, "sites": [["Ba", "1a", 0, 0, 0], ["Ca", "1b", 0, 0, 0.5], ["Cu", "2d", "1/3", "2/3", 0.2768], ["Si", "2d", "1/3", "2/3", 0.7293]], "relaxed_in": "r²SCAN", "starting_structure": "a calculated one from the Alexandria database"}, "ground_state": {"method": "r²SCAN", "program": "dft", "energy_above_hull_meV_per_atom": 53, "magnetic_order": "none"}, "notes_on_the_results": {"notes": ["The free electrons' plasma energy is 4.77 eV (5.6 across c and 2.3 along c). The plasmon is given for light polarised across c, where the crystal conducts best. With the transitions between bands, the lowest plasmon lies at 3.00 eV, where that polarisation's ε₁ rises through zero and ε₂, with the free electrons' part, is 2.5. With such a loss a zero counts only if its width is under a fifth of its energy, and this one's width is 0.53 eV. By axis, the lowest plasmons are: 3.00 eV across c and none under 8 eV (a zero at 0.54 eV is too damped) along c.", "Up to 8 eV, the mean ε₂ of the transitions between bands has local peaks of 24 at 1.1 eV and 8.1 at 3.9 eV. For light polarised across c, the ε₂ of the transitions between bands is already over 1 at 0.3 eV, the lowest energy that is looked at, so no onset is given. It is over 1 at the plasmon, so no clear window, in which it would stay under 1, opens there.", "At 633 nm, by axis, ε is −9.9 + 8.7i across c and 2.3 + 13i along c. Depending on the polarisation, it reflects 69% across c and 44% along c, a contrast of 26 points by the unrounded values.", "Between 0.5 and 5 eV, a small sphere of it in water absorbs with its most prominent peak at 2.76 eV, where its cross-section for each volume is 92 μm² per μm³ and ε is −3.2 + 2.3i for the polarisation that absorbs most. The sphere's plasmon needs ε₁ near −3.5 and a small ε₂.", "From 1.35 eV to 1.41 eV the crystal is hyperbolic: ε₁ is negative for one polarisation and positive for another, and in both larger in size than ε₂. The loss matters least at 1.40 eV, where ε is −20 + 19i across c and 13 + 13i along c. Its lower end is set by the negative ε₁, and just beyond it ε is −22 + 23i across c. Its upper end is set by the positive ε₁, and just beyond it ε is 13 + 13i along c."]}, "run_times": {"this_property": ["r²SCAN single point with independent-particle optics (6 atoms, 540 k-points, 83 bands, k·p interpolation between the k-points): 48 s on 4 vCPUs (AMD EPYC)."]}}